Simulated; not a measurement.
{"material": "amorphous Ti₀.₈La₀.₂O₁.₁₆N₀.₅ on 4H-SiC", "family": "amorphous insulators on GaN and silicon carbide", "design": {"channel": "4H-SiC", "host": "Ti", "guest": "La", "share": 0.2, "nitrogen": 0.3}, "what": "one periodic stack of amorphous Ti₀.₈La₀.₂O₁.₁₆N₀.₅ and 4H-SiC(0001), with two interfaces", "formula": "La7Ti29C120H24N21O49Si120", "method": "Quenched from the melt with the learned potential PET-MAD, and partly relaxed in r²SCAN with the channel's inner planes held. The barriers use this stack's line-up, HSE06 edges for the channel, and dielectric-dependent PBE0 edges for the vibrating glass. The channel is two mirrored halves, whose backs are capped with hydrogen and face each other across a gap.", "check_against_measurements": {"summary": "Barriers for holes were compared with 18 photoemission values from three groups, mostly of simple oxides on GaN. A change of insulator within one group's values was 0.63 eV off, against 1.03 eV for predicting no change, but among the metal oxides alone it was hardly better than predicting no change. Barriers for electrons failed the same check (1.6 eV off, no better than no change), and oxynitrides, the interface's own dipole and the other properties are unchecked.", "properties": {"barrier for holes": {"bar": "missed, with an error in a change of 0.63 eV, where 0.5 was allowed and predicting no change gives 1.03", "least_change_taken_as_resolved": "0.65 eV"}}, "failed": {"barrier for electrons": "an error in a change of 1.63 eV, against a bar of 0.50 and 1.60 for predicting no change"}}, "known_limit": "Against 12 measured cases on GaN and SiC, ten of this method's conduction edges were within about 0.8 eV, as often high as low. MgO's was about 3 eV too low, and that of an oxide of Al and Ti 1.5 eV too high. So a change in the barrier for electrons between insulators was no better than predicting none.", "caveats": ["By our own rule, a cell is partly crystallised if its cations' strongest Bragg peak is over half a perfect crystal's. Glassy ones have 0.15 to 0.4 of it, and some lie between.", "The hybrid's gaps of these glasses can miss those of real films by about 2 eV either way. Silica's is 9.9 eV against a measured 8.9 (Afanas'ev and Stesmans, 2000), and MgO's barriers on GaN are 2.3 eV for holes and 0.1 for electrons, against a measured 1.2 and 2.8 (Supardan and colleagues, 2019)."], "quench_ps": 14.1, "partly_crystallised": false, "strongest_bragg_peak_of_the_cations": 0.286, "barriers_ev": {"electrons": -0.272, "holes": 0.512}, "r2scan_gap_at_one_k_point_ev": 1.575, "largest_force_left_ev_angstrom": 0.062, "structure_from_learned_potential": {"lattice_angstrom": [[9.228, 5.328, 0.0], [-9.228, 5.328, 0.0], [0.0, 0.0, 44.598]], "sites_fractional": [["Si", 0.0044, 0.5052, 0.6142], ["Si", 0.1709, 0.8345, 0.6131], ["Si", 0.0025, 0.0022, 0.6162], ["Si", 0.1686, 0.3377, 0.6143], ["Si", 0.3368, 0.6718, 0.6157], ["Si", 0.3332, 0.1692, 0.6144], ["Si", 0.5032, 0.5029, 0.6161], ["Si", 0.6708, 0.8397, 0.6155], ["Si", 0.4992, 0.0016, 0.6139], ["Si", 0.6694, 0.3336, 0.6169], ["Si", 0.8347, 0.669, 0.6114], ["Si", 0.8362, 0.1674, 0.6123], ["C", 0.1705, 0.6688, 0.5994], ["C", 0.334, 0.0029, 0.5996], ["C", 0.1664, 0.1696, 0.6006], ["C", 0.3366, 0.5039, 0.6011], ["C", 0.5024, 0.8353, 0.6006], ["C", 0.503, 0.3359, 0.6016], ["C", 0.6682, 0.6705, 0.6006], ["C", 0.8371, 0.0006, 0.5999], ["C", 0.6679, 0.1676, 0.5998], ["C", 0.8351, 0.5013, 0.6008], ["C", 0.0034, 0.8363, 0.6005], ["C", 0.0021, 0.3371, 0.6], ["Si", 0.1677, 0.6669, 0.5578], ["Si", 0.3336, 0.0007, 0.5578], ["Si", 0.1662, 0.1672, 0.5583], ["Si", 0.3339, 0.5007, 0.5586], ["Si", 0.5004, 0.8335, 0.5583], ["Si", 0.5006, 0.3337, 0.5589], ["Si", 0.6666, 0.6672, 0.5581], ["Si", 0.8339, 0.9997, 0.558], ["Si", 0.6664, 0.1668, 0.5581], ["Si", 0.8332, 0.4998, 0.5581], ["Si", 0.0004, 0.834, 0.5579], ["Si", 0.0005, 0.3341, 0.5579], ["C", 0.1667, 0.5, 0.544], ["C", 0.3333, 0.8333, 0.544], ["C", 0.1667, 1.0, 0.544], ["C", 0.3333, 0.3333, 0.544], ["C", 0.5, 0.6667, 0.544], ["C", 0.5, 0.1667, 0.544], ["C", 0.6667, 0.5, 0.544], ["C", 0.8333, 0.8333, 0.544], ["C", 0.6667, 1.0, 0.544], ["C", 0.8333, 0.3333, 0.544], ["C", 0.0, 0.6667, 0.544], ["C", 0.0, 0.1667, 0.544], ["Si", 0.1667, 0.5, 0.5016], ["Si", 0.3333, 0.8333, 0.5016], ["Si", 0.1667, 1.0, 0.5016], ["Si", 0.3333, 0.3333, 0.5016], ["Si", 0.5, 0.6667, 0.5016], ["Si", 0.5, 0.1667, 0.5016], ["Si", 0.6667, 0.5, 0.5016], ["Si", 0.8333, 0.8333, 0.5016], ["Si", 0.6667, 1.0, 0.5016], ["Si", 0.8333, 0.3333, 0.5016], ["Si", 0.0, 0.6667, 0.5016], ["Si", 0.0, 0.1667, 0.5016], ["C", 0.1667, 0.6667, 0.4874], ["C", 0.3333, 0.0, 0.4874], ["C", 0.1667, 0.1667, 0.4874], ["C", 0.3333, 0.5, 0.4874], ["C", 0.5, 0.8333, 0.4874], ["C", 0.5, 0.3333, 0.4874], ["C", 0.6667, 0.6667, 0.4874], ["C", 0.8333, 0.0, 0.4874], ["C", 0.6667, 0.1667, 0.4874], ["C", 0.8333, 0.5, 0.4874], ["C", 0.0, 0.8333, 0.4874], ["C", 0.0, 0.3333, 0.4874], ["Si", 0.1667, 0.6667, 0.4451], ["Si", 0.3333, 0.0, 0.4451], ["Si", 0.1667, 0.1667, 0.4451], ["Si", 0.3333, 0.5, 0.4451], ["Si", 0.5, 0.8333, 0.4451], ["Si", 0.5, 0.3333, 0.4451], ["Si", 0.6667, 0.6667, 0.4451], ["Si", 0.8333, 0.0, 0.4451], ["Si", 0.6667, 0.1667, 0.4451], ["Si", 0.8333, 0.5, 0.4451], ["Si", 0.0, 0.8333, 0.4451], ["Si", 0.0, 0.3333, 0.4451], ["C", 1.0, 0.5, 0.4311], ["C", 0.1667, 0.8333, 0.4311], ["C", 0.0, 0.0, 0.4311], ["C", 0.1667, 0.3333, 0.4311], ["C", 0.3333, 0.6667, 0.4311], ["C", 0.3333, 0.1667, 0.4311], ["C", 0.5, 0.5, 0.4311], ["C", 0.6667, 0.8333, 0.4311], ["C", 0.5, 1.0, 0.4311], ["C", 0.6667, 0.3333, 0.4311], ["C", 0.8333, 0.6667, 0.4311], ["C", 0.8333, 0.1667, 0.4311], ["Si", 1.0, 0.5, 0.3886], ["Si", 0.1667, 0.8333, 0.3886], ["Si", 0.0, 0.0, 0.3886], ["Si", 0.1667, 0.3333, 0.3886], ["Si", 0.3333, 0.6667, 0.3886], ["Si", 0.3333, 0.1667, 0.3886], ["Si", 0.5, 0.5, 0.3886], ["Si", 0.6667, 0.8333, 0.3886], ["Si", 0.5, 1.0, 0.3886], ["Si", 0.6667, 0.3333, 0.3886], ["Si", 0.8333, 0.6667, 0.3886], ["Si", 0.8333, 0.1667, 0.3886], ["C", 0.1667, 0.6667, 0.3745], ["C", 0.3333, 0.0, 0.3745], ["C", 0.1667, 0.1667, 0.3745], ["C", 0.3333, 0.5, 0.3745], ["C", 0.5, 0.8333, 0.3745], ["C", 0.5, 0.3333, 0.3745], ["C", 0.6667, 0.6667, 0.3745], ["C", 0.8333, 0.0, 0.3745], ["C", 0.6667, 0.1667, 0.3745], ["C", 0.8333, 0.5, 0.3745], ["C", 0.0, 0.8333, 0.3745], ["C", 0.0, 0.3333, 0.3745], ["H", 0.1667, 0.6667, 0.3505], ["H", 0.3333, 0.0, 0.3505], ["H", 0.1667, 0.1667, 0.3505], ["H", 0.3333, 0.5, 0.3505], ["H", 0.5, 0.8333, 0.3505], ["H", 0.5, 0.3333, 0.3505], ["H", 0.6667, 0.6667, 0.3505], ["H", 0.8333, 0.0, 0.3505], ["H", 0.6667, 0.1667, 0.3505], ["H", 0.8333, 0.5, 0.3505], ["H", 0.0, 0.8333, 0.3505], ["H", 0.0, 0.3333, 0.3505], ["Si", 0.9973, 0.5049, 0.9992], ["Si", 0.1655, 0.8355, 0.9995], ["Si", 0.9989, 0.0026, 0.9989], ["Si", 0.1637, 0.3341, 0.9997], ["Si", 0.328, 0.6664, 0.0017], ["Si", 0.3301, 0.1659, 0.9981], ["Si", 0.4939, 0.499, 0.0023], ["Si", 0.6648, 0.8355, 0.0011], ["Si", 0.4984, 0.0006, 0.0011], ["Si", 0.6645, 0.3382, 0.0013], ["Si", 0.8315, 0.6683, 0.001], ["Si", 0.8267, 0.1688, 0.9974], ["C", 0.1633, 0.6681, 0.0146], ["C", 0.3323, 0.0004, 0.0141], ["C", 0.1644, 0.1684, 0.0138], ["C", 0.3291, 0.5003, 0.0149], ["C", 0.4978, 0.8334, 0.0146], ["C", 0.4964, 0.3338, 0.0141], ["C", 0.6641, 0.6678, 0.0144], ["C", 0.8314, 0.0035, 0.0127], ["C", 0.6636, 0.1695, 0.0141], ["C", 0.8315, 0.5024, 0.0146], ["C", 0.9978, 0.8349, 0.0138], ["C", 0.9956, 0.3346, 0.0122], ["Si", 0.1659, 0.6669, 0.0566], ["Si", 0.333, 0.0001, 0.0562], ["Si", 0.1663, 0.1668, 0.056], ["Si", 0.3322, 0.4996, 0.057], ["Si", 0.4996, 0.8335, 0.0569], ["Si", 0.4989, 0.3327, 0.0565], ["Si", 0.6666, 0.6671, 0.0569], ["Si", 0.8335, 0.0013, 0.0558], ["Si", 0.6663, 0.1673, 0.0564], ["Si", 0.8335, 0.5006, 0.0568], ["Si", 0.0, 0.8338, 0.0563], ["Si", 0.9989, 0.3332, 0.0556], ["C", 0.1667, 0.5, 0.0704], ["C", 0.3333, 0.8333, 0.0704], ["C", 0.1667, 1.0, 0.0704], ["C", 0.3333, 0.3333, 0.0704], ["C", 0.5, 0.6667, 0.0704], ["C", 0.5, 0.1667, 0.0704], ["C", 0.6667, 0.5, 0.0704], ["C", 0.8333, 0.8333, 0.0704], ["C", 0.6667, 1.0, 0.0704], ["C", 0.8333, 0.3333, 0.0704], ["C", 0.0, 0.6667, 0.0704], ["C", 0.0, 0.1667, 0.0704], ["Si", 0.1667, 0.5, 0.1129], ["Si", 0.3333, 0.8333, 0.1129], ["Si", 0.1667, 1.0, 0.1129], ["Si", 0.3333, 0.3333, 0.1129], ["Si", 0.5, 0.6667, 0.1129], ["Si", 0.5, 0.1667, 0.1129], ["Si", 0.6667, 0.5, 0.1129], ["Si", 0.8333, 0.8333, 0.1129], ["Si", 0.6667, 1.0, 0.1129], ["Si", 0.8333, 0.3333, 0.1129], ["Si", 0.0, 0.6667, 0.1129], ["Si", 0.0, 0.1667, 0.1129], ["C", 0.1667, 0.6667, 0.1271], ["C", 0.3333, 0.0, 0.1271], ["C", 0.1667, 0.1667, 0.1271], ["C", 0.3333, 0.5, 0.1271], ["C", 0.5, 0.8333, 0.1271], ["C", 0.5, 0.3333, 0.1271], ["C", 0.6667, 0.6667, 0.1271], ["C", 0.8333, 0.0, 0.1271], ["C", 0.6667, 0.1667, 0.1271], ["C", 0.8333, 0.5, 0.1271], ["C", 0.0, 0.8333, 0.1271], ["C", 0.0, 0.3333, 0.1271], ["Si", 0.1667, 0.6667, 0.1694], ["Si", 0.3333, 0.0, 0.1694], ["Si", 0.1667, 0.1667, 0.1694], ["Si", 0.3333, 0.5, 0.1694], ["Si", 0.5, 0.8333, 0.1694], ["Si", 0.5, 0.3333, 0.1694], ["Si", 0.6667, 0.6667, 0.1694], ["Si", 0.8333, 0.0, 0.1694], ["Si", 0.6667, 0.1667, 0.1694], ["Si", 0.8333, 0.5, 0.1694], ["Si", 0.0, 0.8333, 0.1694], ["Si", 0.0, 0.3333, 0.1694], ["C", 1.0, 0.5, 0.1834], ["C", 0.1667, 0.8333, 0.1834], ["C", 0.0, 0.0, 0.1834], ["C", 0.1667, 0.3333, 0.1834], ["C", 0.3333, 0.6667, 0.1834], ["C", 0.3333, 0.1667, 0.1834], ["C", 0.5, 0.5, 0.1834], ["C", 0.6667, 0.8333, 0.1834], ["C", 0.5, 1.0, 0.1834], ["C", 0.6667, 0.3333, 0.1834], ["C", 0.8333, 0.6667, 0.1834], ["C", 0.8333, 0.1667, 0.1834], ["Si", 1.0, 0.5, 0.2258], ["Si", 0.1667, 0.8333, 0.2258], ["Si", 0.0, 0.0, 0.2258], ["Si", 0.1667, 0.3333, 0.2258], ["Si", 0.3333, 0.6667, 0.2258], ["Si", 0.3333, 0.1667, 0.2258], ["Si", 0.5, 0.5, 0.2258], ["Si", 0.6667, 0.8333, 0.2258], ["Si", 0.5, 1.0, 0.2258], ["Si", 0.6667, 0.3333, 0.2258], ["Si", 0.8333, 0.6667, 0.2258], ["Si", 0.8333, 0.1667, 0.2258], ["C", 0.1667, 0.6667, 0.24], ["C", 0.3333, 0.0, 0.24], ["C", 0.1667, 0.1667, 0.24], ["C", 0.3333, 0.5, 0.24], ["C", 0.5, 0.8333, 0.24], ["C", 0.5, 0.3333, 0.24], ["C", 0.6667, 0.6667, 0.24], ["C", 0.8333, 0.0, 0.24], ["C", 0.6667, 0.1667, 0.24], ["C", 0.8333, 0.5, 0.24], ["C", 0.0, 0.8333, 0.24], ["C", 0.0, 0.3333, 0.24], ["H", 0.1667, 0.6667, 0.264], ["H", 0.3333, 0.0, 0.264], ["H", 0.1667, 0.1667, 0.264], ["H", 0.3333, 0.5, 0.264], ["H", 0.5, 0.8333, 0.264], ["H", 0.5, 0.3333, 0.264], ["H", 0.6667, 0.6667, 0.264], ["H", 0.8333, 0.0, 0.264], ["H", 0.6667, 0.1667, 0.264], ["H", 0.8333, 0.5, 0.264], ["H", 0.0, 0.8333, 0.264], ["H", 0.0, 0.3333, 0.264], ["O", 0.976, 0.7532, 0.7373], ["Ti", 0.6213, 0.0361, 0.7341], ["Ti", 0.6716, 0.2734, 0.8792], ["O", 0.6719, 0.3494, 0.9639], ["Ti", 0.5096, 0.4665, 0.8886], ["O", 0.6785, 0.8479, 0.652], ["O", 0.6986, 0.8924, 0.8211], ["O", 0.3755, 0.7545, 0.8198], ["N", 0.7987, 0.8346, 0.7037], ["Ti", 0.65, 0.1879, 0.9413], ["N", 0.2529, 0.8172, 0.8632], ["O", 0.1872, 0.5351, 0.912], ["N", 0.6854, 0.3239, 0.6543], ["O", 0.4509, 0.9134, 0.7113], ["Ti", 0.0002, 0.2765, 0.7907], ["Ti", 0.1677, 0.0134, 0.9424], ["O", 0.0223, 0.5582, 0.7669], ["Ti", 0.8541, 0.9938, 0.6808], ["O", 0.6278, 0.8871, 0.7573], ["N", 0.7548, 0.1112, 0.703], ["N", 0.0039, 0.9954, 0.6547], ["Ti", 0.8548, 0.586, 0.7598], ["O", 0.5513, 0.353, 0.8661], ["Ti", 0.1687, 0.5616, 0.7347], ["O", 0.5494, 0.0277, 0.8042], ["O", 0.8326, 0.1541, 0.6487], ["O", 0.6536, 0.823, 0.9635], ["O", 0.0805, 0.5809, 0.8341], ["O", 0.1518, 0.0643, 0.7583], ["La", 0.2945, 0.6078, 0.8623], ["O", 0.3291, 0.3869, 0.9048], ["Ti", 0.3266, 0.4919, 0.78], ["O", 0.1844, 0.9581, 0.6976], ["O", 0.1757, 0.704, 0.7067], ["O", 0.1946, 0.4294, 0.8109], ["O", 0.3528, 0.8347, 0.9166], ["La", 0.6846, 0.5664, 0.8256], ["N", 0.1807, 0.0033, 0.8995], ["O", 0.6788, 0.5565, 0.914], ["N", 0.3206, 0.667, 0.9627], ["O", 0.513, 0.5815, 0.8597], ["Ti", 0.9435, 0.2453, 0.7239], ["La", 0.9677, 0.7315, 0.6853], ["N", 0.3234, 0.1543, 0.9608], ["Ti", 0.1721, 0.6623, 0.7973], ["O", 0.5133, 0.5203, 0.652], ["Ti", 0.1579, 0.6926, 0.9368], ["Ti", 0.3371, 0.9891, 0.888], ["O", 0.793, 0.3443, 0.9146], ["O", 0.2881, 0.5307, 0.7062], ["O", 0.3576, 0.081, 0.8487], ["Ti", 0.5465, 0.8171, 0.7953], ["Ti", 0.4715, 0.8139, 0.9419], ["O", 0.1677, 0.3543, 0.6513], ["Ti", 0.6396, 0.6503, 0.9443], ["La", 0.5394, 0.6632, 0.6898], ["N", 0.5372, 0.1354, 0.9074], ["Ti", 0.1835, 0.1128, 0.6811], ["N", 0.3063, 0.6581, 0.7647], ["Ti", 0.6889, 0.2118, 0.7863], ["La", 0.8899, 0.915, 0.7545], ["O", 0.5159, 0.6291, 0.7959], ["Ti", 0.3353, 0.8485, 0.6746], ["Ti", 0.1629, 0.4985, 0.6732], ["O", 0.9766, 0.1096, 0.8039], ["O", 0.0043, 0.999, 0.9625], ["O", 0.3144, 0.1638, 0.6504], ["N", 0.3314, 0.6808, 0.655], ["O", 0.8212, 0.6987, 0.7846], ["O", 0.6903, 0.1358, 0.8601], ["N", 0.6899, 0.3954, 0.7851], ["N", 0.9916, 0.5304, 0.9609], ["Ti", 0.2182, 0.2404, 0.7405], ["O", 0.4888, 0.5068, 0.9646], ["O", 0.1756, 0.3528, 0.9631], ["Ti", 0.9942, 0.6444, 0.8633], ["O", 0.0216, 0.5196, 0.6505], ["O", 0.7059, 0.5034, 0.731], ["O", 0.9968, 0.6451, 0.9088], ["O", 0.5165, 0.996, 0.9638], ["Ti", 0.5576, 0.3462, 0.7524], ["Ti", 0.355, 0.9298, 0.8269], ["N", 0.8256, 0.191, 0.7606], ["N", 0.1628, 0.8362, 0.961], ["O", 0.0083, 0.4205, 0.7048], ["O", 0.5017, 0.6715, 0.9195], ["N", 0.3939, 0.3674, 0.7644], ["N", 0.547, 0.157, 0.7502], ["O", 0.1758, 0.8288, 0.6496], ["O", 0.8537, 0.2662, 0.8158], ["O", 0.9314, 0.7587, 0.8485], ["O", 0.3255, 0.2495, 0.7082], ["La", 0.09, 0.0125, 0.85], ["O", 0.8012, 0.1673, 0.9612], ["Ti", 0.2899, 0.4829, 0.9349], ["Ti", 0.6738, 0.1604, 0.6671], ["Ti", 0.8496, 0.5187, 0.9357], ["N", 0.4901, 0.9973, 0.6523], ["N", 0.028, 0.1357, 0.71], ["O", 0.9237, 0.0814, 0.863], ["O", 0.8087, 0.656, 0.9635], ["La", 0.2658, 0.9319, 0.7447], ["Ti", 0.8035, 0.083, 0.8373], ["N", 0.1281, 0.359, 0.7539], ["O", 0.8242, 0.4781, 0.8612], ["N", 0.2061, 0.8499, 0.7981]]}, "structure_after_r2scan": {"lattice_angstrom": [[9.228, 5.328, 0.0], [-9.228, 5.328, 0.0], [0.0, 0.0, 44.598]], "sites_fractional": [["Si", 0.0044, 0.5024, 0.6147], ["Si", 0.1711, 0.83, 0.6132], ["Si", 0.0025, 0.9997, 0.6163], ["Si", 0.1675, 0.3357, 0.6144], ["Si", 0.3364, 0.6677, 0.6156], ["Si", 0.3318, 0.1655, 0.6146], ["Si", 0.5021, 0.4983, 0.6159], ["Si", 0.671, 0.8382, 0.6155], ["Si", 0.4985, 0.9981, 0.6145], ["Si", 0.6667, 0.3278, 0.6175], ["Si", 0.833, 0.6662, 0.6061], ["Si", 0.8353, 0.1644, 0.6127], ["C", 0.1696, 0.6649, 0.5994], ["C", 0.3332, 0.9998, 0.5999], ["C", 0.166, 0.1674, 0.6008], ["C", 0.3365, 0.5007, 0.6011], ["C", 0.5023, 0.8328, 0.6008], ["C", 0.5021, 0.3322, 0.6018], ["C", 0.6668, 0.668, 0.6005], ["C", 0.8372, 0.9986, 0.6], ["C", 0.6671, 0.1646, 0.6001], ["C", 0.8335, 0.4982, 0.6015], ["C", 0.003, 0.8329, 0.6006], ["C", 0.0005, 0.3346, 0.6002], ["Si", 0.168, 0.6661, 0.5579], ["Si", 0.3339, 0.0, 0.558], ["Si", 0.166, 0.1671, 0.5585], ["Si", 0.3337, 0.5, 0.5586], ["Si", 0.5004, 0.8333, 0.5585], ["Si", 0.5, 0.3325, 0.559], ["Si", 0.6657, 0.667, 0.5575], ["Si", 0.834, 0.9998, 0.5581], ["Si", 0.6657, 0.1658, 0.5582], ["Si", 0.833, 0.4986, 0.5577], ["Si", 0.001, 0.834, 0.5573], ["Si", 0.0005, 0.3338, 0.5581], ["C", 0.1667, 0.5, 0.544], ["C", 0.3333, 0.8333, 0.544], ["C", 0.1667, 1.0, 0.544], ["C", 0.3333, 0.3333, 0.544], ["C", 0.5, 0.6667, 0.544], ["C", 0.5, 0.1667, 0.544], ["C", 0.6667, 0.5, 0.544], ["C", 0.8333, 0.8333, 0.544], ["C", 0.6667, 1.0, 0.544], ["C", 0.8333, 0.3333, 0.544], ["C", 0.0, 0.6667, 0.544], ["C", 0.0, 0.1667, 0.544], ["Si", 0.1667, 0.5, 0.5016], ["Si", 0.3333, 0.8333, 0.5016], ["Si", 0.1667, 1.0, 0.5016], ["Si", 0.3333, 0.3333, 0.5016], ["Si", 0.5, 0.6667, 0.5016], ["Si", 0.5, 0.1667, 0.5016], ["Si", 0.6667, 0.5, 0.5016], ["Si", 0.8333, 0.8333, 0.5016], ["Si", 0.6667, 1.0, 0.5016], ["Si", 0.8333, 0.3333, 0.5016], ["Si", 0.0, 0.6667, 0.5016], ["Si", 0.0, 0.1667, 0.5016], ["C", 0.1667, 0.6667, 0.4874], ["C", 0.3333, 0.0, 0.4874], ["C", 0.1667, 0.1667, 0.4874], ["C", 0.3333, 0.5, 0.4874], ["C", 0.5, 0.8333, 0.4874], ["C", 0.5, 0.3333, 0.4874], ["C", 0.6667, 0.6667, 0.4874], ["C", 0.8333, 0.0, 0.4874], ["C", 0.6667, 0.1667, 0.4874], ["C", 0.8333, 0.5, 0.4874], ["C", 0.0, 0.8333, 0.4874], ["C", 0.0, 0.3333, 0.4874], ["Si", 0.1667, 0.6667, 0.4451], ["Si", 0.3333, 0.0, 0.4451], ["Si", 0.1667, 0.1667, 0.4451], ["Si", 0.3333, 0.5, 0.4451], ["Si", 0.5, 0.8333, 0.4451], ["Si", 0.5, 0.3333, 0.4451], ["Si", 0.6667, 0.6667, 0.4451], ["Si", 0.8333, 0.0, 0.4451], ["Si", 0.6667, 0.1667, 0.4451], ["Si", 0.8333, 0.5, 0.4451], ["Si", 0.0, 0.8333, 0.4451], ["Si", 0.0, 0.3333, 0.4451], ["C", 1.0, 0.5, 0.4311], ["C", 0.1667, 0.8333, 0.4311], ["C", 0.0, 0.0, 0.4311], ["C", 0.1667, 0.3333, 0.4311], ["C", 0.3333, 0.6667, 0.4311], ["C", 0.3333, 0.1667, 0.4311], ["C", 0.5, 0.5, 0.4311], ["C", 0.6667, 0.8333, 0.4311], ["C", 0.5, 1.0, 0.4311], ["C", 0.6667, 0.3333, 0.4311], ["C", 0.8333, 0.6667, 0.4311], ["C", 0.8333, 0.1667, 0.4311], ["Si", 1.0, 0.5, 0.3886], ["Si", 0.1667, 0.8333, 0.3886], ["Si", 0.0, 0.0, 0.3886], ["Si", 0.1667, 0.3333, 0.3886], ["Si", 0.3333, 0.6667, 0.3886], ["Si", 0.3333, 0.1667, 0.3886], ["Si", 0.5, 0.5, 0.3886], ["Si", 0.6667, 0.8333, 0.3886], ["Si", 0.5, 1.0, 0.3886], ["Si", 0.6667, 0.3333, 0.3886], ["Si", 0.8333, 0.6667, 0.3886], ["Si", 0.8333, 0.1667, 0.3886], ["C", 0.1667, 0.6667, 0.3745], ["C", 0.3333, 0.0, 0.3745], ["C", 0.1667, 0.1667, 0.3745], ["C", 0.3333, 0.5, 0.3745], ["C", 0.5, 0.8333, 0.3745], ["C", 0.5, 0.3333, 0.3745], ["C", 0.6667, 0.6667, 0.3745], ["C", 0.8333, 0.0, 0.3745], ["C", 0.6667, 0.1667, 0.3745], ["C", 0.8333, 0.5, 0.3745], ["C", 0.0, 0.8333, 0.3745], ["C", 0.0, 0.3333, 0.3745], ["H", 0.1667, 0.6667, 0.3505], ["H", 0.3333, 0.0, 0.3505], ["H", 0.1667, 0.1667, 0.3505], ["H", 0.3333, 0.5, 0.3505], ["H", 0.5, 0.8333, 0.3505], ["H", 0.5, 0.3333, 0.3505], ["H", 0.6667, 0.6667, 0.3505], ["H", 0.8333, 0.0, 0.3505], ["H", 0.6667, 0.1667, 0.3505], ["H", 0.8333, 0.5, 0.3505], ["H", 0.0, 0.8333, 0.3505], ["H", 0.0, 0.3333, 0.3505], ["Si", 0.9984, 0.5033, 0.9995], ["Si", 0.166, 0.8342, 0.9995], ["Si", 0.0005, 0.0011, 0.9987], ["Si", 0.1648, 0.3328, 0.9998], ["Si", 0.3289, 0.6648, 0.0016], ["Si", 0.331, 0.1645, 0.9982], ["Si", 0.4951, 0.4983, 0.0022], ["Si", 0.6662, 0.8338, 0.0011], ["Si", 0.4992, 0.9991, 0.0012], ["Si", 0.6654, 0.3363, 0.0012], ["Si", 0.8313, 0.6666, 0.0008], ["Si", 0.8285, 0.1666, 0.9979], ["C", 0.1645, 0.6672, 0.0146], ["C", 0.3331, 0.9994, 0.0141], ["C", 0.1654, 0.1673, 0.0137], ["C", 0.3301, 0.499, 0.0149], ["C", 0.4989, 0.8322, 0.0146], ["C", 0.4976, 0.333, 0.0139], ["C", 0.6647, 0.6664, 0.0145], ["C", 0.8329, 0.0017, 0.0128], ["C", 0.6647, 0.1681, 0.0142], ["C", 0.832, 0.5012, 0.0146], ["C", 0.9981, 0.8333, 0.0137], ["C", 0.9969, 0.3334, 0.0124], ["Si", 0.1661, 0.6668, 0.0566], ["Si", 0.3331, 0.9998, 0.0562], ["Si", 0.1664, 0.1666, 0.0559], ["Si", 0.3324, 0.4994, 0.0569], ["Si", 0.4996, 0.833, 0.0568], ["Si", 0.499, 0.3326, 0.0564], ["Si", 0.6666, 0.6667, 0.0568], ["Si", 0.8338, 0.0008, 0.0558], ["Si", 0.6663, 0.167, 0.0564], ["Si", 0.8334, 0.5003, 0.0567], ["Si", 0.9998, 0.8333, 0.0561], ["Si", 0.9991, 0.3329, 0.0557], ["C", 0.1667, 0.5, 0.0704], ["C", 0.3333, 0.8333, 0.0704], ["C", 0.1667, 1.0, 0.0704], ["C", 0.3333, 0.3333, 0.0704], ["C", 0.5, 0.6667, 0.0704], ["C", 0.5, 0.1667, 0.0704], ["C", 0.6667, 0.5, 0.0704], ["C", 0.8333, 0.8333, 0.0704], ["C", 0.6667, 1.0, 0.0704], ["C", 0.8333, 0.3333, 0.0704], ["C", 0.0, 0.6667, 0.0704], ["C", 0.0, 0.1667, 0.0704], ["Si", 0.1667, 0.5, 0.1129], ["Si", 0.3333, 0.8333, 0.1129], ["Si", 0.1667, 1.0, 0.1129], ["Si", 0.3333, 0.3333, 0.1129], ["Si", 0.5, 0.6667, 0.1129], ["Si", 0.5, 0.1667, 0.1129], ["Si", 0.6667, 0.5, 0.1129], ["Si", 0.8333, 0.8333, 0.1129], ["Si", 0.6667, 1.0, 0.1129], ["Si", 0.8333, 0.3333, 0.1129], ["Si", 0.0, 0.6667, 0.1129], ["Si", 0.0, 0.1667, 0.1129], ["C", 0.1667, 0.6667, 0.1271], ["C", 0.3333, 0.0, 0.1271], ["C", 0.1667, 0.1667, 0.1271], ["C", 0.3333, 0.5, 0.1271], ["C", 0.5, 0.8333, 0.1271], ["C", 0.5, 0.3333, 0.1271], ["C", 0.6667, 0.6667, 0.1271], ["C", 0.8333, 0.0, 0.1271], ["C", 0.6667, 0.1667, 0.1271], ["C", 0.8333, 0.5, 0.1271], ["C", 0.0, 0.8333, 0.1271], ["C", 0.0, 0.3333, 0.1271], ["Si", 0.1667, 0.6667, 0.1694], ["Si", 0.3333, 0.0, 0.1694], ["Si", 0.1667, 0.1667, 0.1694], ["Si", 0.3333, 0.5, 0.1694], ["Si", 0.5, 0.8333, 0.1694], ["Si", 0.5, 0.3333, 0.1694], ["Si", 0.6667, 0.6667, 0.1694], ["Si", 0.8333, 0.0, 0.1694], ["Si", 0.6667, 0.1667, 0.1694], ["Si", 0.8333, 0.5, 0.1694], ["Si", 0.0, 0.8333, 0.1694], ["Si", 0.0, 0.3333, 0.1694], ["C", 1.0, 0.5, 0.1834], ["C", 0.1667, 0.8333, 0.1834], ["C", 0.0, 0.0, 0.1834], ["C", 0.1667, 0.3333, 0.1834], ["C", 0.3333, 0.6667, 0.1834], ["C", 0.3333, 0.1667, 0.1834], ["C", 0.5, 0.5, 0.1834], ["C", 0.6667, 0.8333, 0.1834], ["C", 0.5, 1.0, 0.1834], ["C", 0.6667, 0.3333, 0.1834], ["C", 0.8333, 0.6667, 0.1834], ["C", 0.8333, 0.1667, 0.1834], ["Si", 1.0, 0.5, 0.2258], ["Si", 0.1667, 0.8333, 0.2258], ["Si", 0.0, 0.0, 0.2258], ["Si", 0.1667, 0.3333, 0.2258], ["Si", 0.3333, 0.6667, 0.2258], ["Si", 0.3333, 0.1667, 0.2258], ["Si", 0.5, 0.5, 0.2258], ["Si", 0.6667, 0.8333, 0.2258], ["Si", 0.5, 1.0, 0.2258], ["Si", 0.6667, 0.3333, 0.2258], ["Si", 0.8333, 0.6667, 0.2258], ["Si", 0.8333, 0.1667, 0.2258], ["C", 0.1667, 0.6667, 0.24], ["C", 0.3333, 0.0, 0.24], ["C", 0.1667, 0.1667, 0.24], ["C", 0.3333, 0.5, 0.24], ["C", 0.5, 0.8333, 0.24], ["C", 0.5, 0.3333, 0.24], ["C", 0.6667, 0.6667, 0.24], ["C", 0.8333, 0.0, 0.24], ["C", 0.6667, 0.1667, 0.24], ["C", 0.8333, 0.5, 0.24], ["C", 0.0, 0.8333, 0.24], ["C", 0.0, 0.3333, 0.24], ["H", 0.1667, 0.6667, 0.264], ["H", 0.3333, 0.0, 0.264], ["H", 0.1667, 0.1667, 0.264], ["H", 0.3333, 0.5, 0.264], ["H", 0.5, 0.8333, 0.264], ["H", 0.5, 0.3333, 0.264], ["H", 0.6667, 0.6667, 0.264], ["H", 0.8333, 0.0, 0.264], ["H", 0.6667, 0.1667, 0.264], ["H", 0.8333, 0.5, 0.264], ["H", 0.0, 0.8333, 0.264], ["H", 0.0, 0.3333, 0.264], ["O", 0.9867, 0.7283, 0.7379], ["Ti", 0.6259, 0.0079, 0.7351], ["Ti", 0.6905, 0.2613, 0.879], ["O", 0.6744, 0.3457, 0.9638], ["Ti", 0.5127, 0.4373, 0.8889], ["O", 0.6817, 0.8433, 0.6521], ["O", 0.7156, 0.8697, 0.8228], ["O", 0.3858, 0.7265, 0.8224], ["N", 0.8014, 0.8075, 0.7033], ["Ti", 0.6568, 0.183, 0.9417], ["N", 0.2427, 0.7878, 0.8642], ["O", 0.1897, 0.5302, 0.9121], ["N", 0.6845, 0.3142, 0.655], ["O", 0.4546, 0.8888, 0.7115], ["Ti", 0.0086, 0.2489, 0.7913], ["Ti", 0.1721, 0.0104, 0.9423], ["O", 0.0304, 0.5301, 0.7682], ["Ti", 0.8568, 0.972, 0.6815], ["O", 0.6346, 0.8596, 0.7588], ["N", 0.7563, 0.0876, 0.7037], ["N", 0.0059, 0.9846, 0.6545], ["Ti", 0.8654, 0.5579, 0.7608], ["O", 0.5603, 0.3288, 0.8657], ["Ti", 0.177, 0.5284, 0.7357], ["O", 0.5579, 0.9941, 0.8052], ["O", 0.8291, 0.1476, 0.6491], ["O", 0.6549, 0.8184, 0.9636], ["O", 0.0899, 0.548, 0.8354], ["O", 0.1571, 0.0371, 0.7587], ["La", 0.2955, 0.5641, 0.8629], ["O", 0.333, 0.3863, 0.904], ["Ti", 0.3447, 0.4699, 0.7815], ["O", 0.1956, 0.9343, 0.6977], ["O", 0.1762, 0.6727, 0.7054], ["O", 0.2063, 0.4034, 0.8117], ["O", 0.3537, 0.8289, 0.9169], ["La", 0.7025, 0.546, 0.8276], ["N", 0.1964, 0.9983, 0.8993], ["O", 0.6752, 0.5414, 0.9145], ["N", 0.3226, 0.6631, 0.9625], ["O", 0.5248, 0.5579, 0.8607], ["Ti", 0.9476, 0.2197, 0.7242], ["La", 0.9695, 0.7014, 0.6868], ["N", 0.3264, 0.151, 0.9607], ["Ti", 0.1796, 0.6274, 0.7984], ["O", 0.5196, 0.516, 0.6517], ["Ti", 0.1593, 0.6896, 0.9369], ["Ti", 0.3471, 0.9759, 0.8884], ["O", 0.7982, 0.3365, 0.9156], ["O", 0.2909, 0.507, 0.7058], ["O", 0.3651, 0.0526, 0.8482], ["Ti", 0.5613, 0.7982, 0.7978], ["Ti", 0.4747, 0.8122, 0.9421], ["O", 0.164, 0.3545, 0.6511], ["Ti", 0.6389, 0.6468, 0.9431], ["La", 0.5369, 0.6579, 0.6891], ["N", 0.5467, 0.1231, 0.9072], ["Ti", 0.1846, 0.087, 0.6815], ["N", 0.3135, 0.6288, 0.7657], ["Ti", 0.6974, 0.1815, 0.7879], ["La", 0.8952, 0.8872, 0.7543], ["O", 0.5266, 0.6053, 0.7977], ["Ti", 0.3356, 0.8405, 0.675], ["Ti", 0.162, 0.4963, 0.6741], ["O", 0.9906, 0.0851, 0.805], ["O", 0.0095, 0.997, 0.9623], ["O", 0.3145, 0.156, 0.6505], ["N", 0.3307, 0.6742, 0.655], ["O", 0.8297, 0.6714, 0.7849], ["O", 0.7107, 0.1176, 0.862], ["N", 0.7, 0.3671, 0.7866], ["N", 0.996, 0.5286, 0.9611], ["Ti", 0.2248, 0.2149, 0.7413], ["O", 0.4896, 0.506, 0.9644], ["O", 0.1769, 0.3495, 0.9631], ["Ti", 0.0161, 0.6313, 0.8638], ["O", 0.0161, 0.5162, 0.6513], ["O", 0.722, 0.4706, 0.7317], ["O", 0.9973, 0.6372, 0.9094], ["O", 0.5175, 0.9927, 0.9641], ["Ti", 0.5711, 0.3202, 0.754], ["Ti", 0.3552, 0.8925, 0.8283], ["N", 0.8313, 0.1609, 0.7617], ["N", 0.1655, 0.8347, 0.9608], ["O", 0.0088, 0.3957, 0.7058], ["O", 0.5061, 0.6735, 0.9192], ["N", 0.4025, 0.3419, 0.7645], ["N", 0.554, 0.1304, 0.7514], ["O", 0.1742, 0.8192, 0.6495], ["O", 0.8644, 0.2394, 0.8166], ["O", 0.9432, 0.736, 0.8479], ["O", 0.323, 0.2243, 0.708], ["La", 0.1016, 0.987, 0.8482], ["O", 0.8052, 0.1625, 0.9617], ["Ti", 0.293, 0.4806, 0.9355], ["Ti", 0.6754, 0.152, 0.6688], ["Ti", 0.8509, 0.5122, 0.9363], ["N", 0.4922, 0.9917, 0.6532], ["N", 0.0269, 0.1055, 0.7103], ["O", 0.9438, 0.0619, 0.8643], ["O", 0.8073, 0.6513, 0.9634], ["La", 0.267, 0.8998, 0.7458], ["Ti", 0.8194, 0.0607, 0.8393], ["N", 0.1319, 0.3305, 0.7538], ["O", 0.8379, 0.4579, 0.8617], ["N", 0.2131, 0.8163, 0.7989]]}, "definitions": "The barrier for holes is the channel's valence edge less the insulator's, and that for electrons is the insulator's conduction edge less the channel's. By our own rule, the glass's valence edge passes over one filled level for every 20 anions, which in oxides usually puts it 0.2 to 0.7 eV under the highest, and with nitrogen can put it further. Its conduction edge passes over up to as many empty levels that are spread over fewer than ten atoms.", "run_times": ["r²SCAN and HSE06 on the channel's crystal (8 atoms): 8 s on 16 vCPUs (Intel Xeon).", "melt, quench and vibrations of the glass with PET-MAD, 6 runs (106 atoms): 1,909 to 2,407 s each on 4 vCPUs (AMD EPYC).", "r²SCAN relaxation of the glass in the DFT code, 6 runs (106 atoms): 235 to 516 s each on 16 vCPUs (Intel Xeon).", "levels of the glass in the DFT code, once with HSE06 and twice with dielectric-dependent PBE0, 6 runs (106 atoms): 473 to 537 s each on 16 vCPUs (Intel Xeon).", "melt and quench of the insulator on the channel with PET-MAD, 10 runs (274 atoms): 665 to 1,667 s each on 16 vCPUs (AMD EPYC, Intel Xeon).", "r²SCAN relaxation of the stack in the DFT code, 10 runs (370 atoms): 268 to 507 s each on 16 vCPUs (Intel Xeon)."]}